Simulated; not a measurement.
{"formula": "ZnSiN2", "space_group": "Pna2_1", "property": "the gap and the moments in a hybrid functional", "method": {"name": "a hybrid functional, starting from the crystal as relaxed in r²SCAN", "program": "dft", "settings": {"hybrid": "r2SCAN0"}, "run_in": "r²SCAN0", "as_run": ["The DFT code calculated the crystal as relaxed in r²SCAN, with no atom moved, in r²SCAN0, which has 25% exact exchange at every range, with the rest of exchange and correlation from r²SCAN."], "in_general": "Bands and any moments are made self-consistent in the hybrid from the ground state's magnetic order, with atoms held and without spin–orbit coupling. The less a crystal screens, the more exact exchange it needs. In our tests against 125 nonmagnetic solids' measured gaps, HSE06 was mostly nearer where PBE0 gave under 5 eV, which averaged 0.5 too wide. PBE0 was nearer above. Beyond 6.5 eV both fell short. The DFT code gives the levels and the moments, and our own scripts find the band edges among them."}, "notes": ["The DFT code calculated the crystal as relaxed in r²SCAN, with no atom moved, in r²SCAN0, which has 25% exact exchange at every range, with the rest of exchange and correlation from r²SCAN."], "structure": {"cell": {"a": 5.235, "b": 6.254, "c": 5.022}, "sites": [["Zn", "4a", 0.0836, 0.1245, 0], ["Si", "4a", 0.0727, 0.6251, 0.001], ["N", "4a", 0.0555, 0.5988, 0.3469], ["N", "4a", 0.1077, 0.1519, 0.4055]], "relaxed_in": "r²SCAN", "starting_structure": "a calculated one from the Materials Project"}, "values": {"band_gap_by_r²SCAN0_in_eV": 5.91}, "notes_on_the_results": {"notes": ["Band gap (r²SCAN0): 5.91 eV, indirect, from the zone-boundary point k = (0, 0.5, 0.5) to Γ. The least direct gap is 6.23 eV, at Γ. r²SCAN's own gap is 3.87 eV, and its least direct gap is 4.15 eV. Here k is in the reciprocal axes of the conventional cell."]}, "run_times": {"this_calculation": ["r²SCAN0 single point with band energies (16 atoms, 36 k-points, bands at 8 k-points): 33 s on 16 vCPUs (Intel Xeon)."]}}